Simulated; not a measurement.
{"formula": "CaIrSn", "space_group": "Pnma", "property": "electric field gradients and quadrupole couplings", "method": {"name": "r²SCAN", "program": "dft", "known_error": "These runs use's own PAW data, which differ from the ground state's."}, "notes": ["The gradients are for atoms at rest. Vzz is the tensor's principal value of largest size. A coupling is the size of eQVzz/h, for the isotope's tabulated quadrupole moment Q (Stone, IAEA, INDC(NDS)-0833, 2021).", "Spin–orbit coupling is left out, which can move the gradients at and beside Ir and Sn. In our tests it moved some heavy elements' by next to nothing, and Bi's in Bi₂Se₃ by over half."], "caution": "Some of these results are doubtful; see the notes after them.", "values": {"sites": {"Ca": {"Vzz_1e21_V_per_m2": 1.48, "asymmetry": 0.34, "isotope": "43Ca", "quadrupole_coupling_size_MHz": 1.46, "highest_NQR_line_MHz": 0.31}, "Ir": {"Vzz_1e21_V_per_m2": 16.4, "asymmetry": 0.21, "Vzz_axis": "at 90° to its shortest bond (to Sn)", "isotope": "191Ir", "quadrupole_coupling_size_MHz": 324, "highest_NQR_line_MHz": 163}, "Sn": {"Vzz_1e21_V_per_m2": 10.1, "asymmetry": 0.62}}}, "structure": {"cell": {"a": 7.299, "b": 4.503, "c": 7.937}, "sites": [["Ca", "4c", 0.0198, 0.25, 0.1807], ["Ir", "4c", 0.288, 0.25, 0.8905], ["Sn", "4c", 0.1607, 0.25, 0.5735]], "relaxed_in": "r²SCAN", "starting_structure": "a calculated one from the Open Quantum Materials Database"}, "ground_state": {"method": "r²SCAN", "program": "dft", "energy_above_hull_meV_per_atom": 1, "magnetic_order": "none"}, "notes_on_the_results": {"notes": ["By Löwdin's projections in the DFT code, Ir's d orbitals hold 8.31 electrons, and dxy + dx²−y² − (dxz + dyz)/2 − dz² is −0.07, with z along the axis of Vzz. These counts move charge from anions to cations, so they compare only between sites with like neighbours, and to about 0.03 electron. A positive imbalance makes Vzz more positive, but uneven p orbitals, which aren't counted, often outweigh it.", "The gradient at Ir is less sure than the known error says.", "At Ca and Sn, a coarser mesh of k-points may change the gradient by up to a quarter, or by 0.04 × 10²¹ V/m² where it is small."]}, "run_times": {"this_property": ["r²SCAN single point with electric field gradients (12 atoms, 672 k-points): 2.3 min on 4 vCPUs (Intel Xeon).", "r²SCAN single point with electric field gradients on a coarser k-mesh as a check (12 atoms, 320 k-points): 58 s on 4 vCPUs (Intel Xeon).", "r²SCAN single point (12 atoms, 320 k-points): 55 s on 4 vCPUs (AMD EPYC).", "Together these used 17 vCPU-minutes."]}}